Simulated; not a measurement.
{"step": "CH3C(O)CHC(CH2)O* + O* → CH2C(O)CHC(CH2)O* + OH*", "face": "Rh(100)", "about": "Part of a network of reactions for the thermal atomic layer deposition of Rh on itself. The slab was cut from the crystal at rev-vdW-DF2's lattice (a = 3.811 Å), and is 7.6 Å thick, with its lowest 60% of atoms held. In rev-vdW-DF2 its surface energy is 14% above that of the lowest face that was tried, (111). In rev-vdW-DF2's tests of this slab with Cl, CO and an adatom, a finer k-mesh than the energies' moved an energy of adsorption by up to 0.01 eV (0.6%), a wider cell (where the site was the same) by 0.007 eV (0.4%), and more held layers by 0.02 eV (1.1%), where the percentages are of those energies' mean size.", "method": "Plane-wave PAW DFT in our DFT code. rev-vdW-DF2 made the structures and vibrations, from starts that learned potentials proposed, and r²SCAN+rVV10, optB88-vdW and RPBE are single points on those structures. optB88-vdW is close kin to rev-vdW-DF2, so their agreement shows little, and RPBE has no dispersion, so it binds large fragments too weakly. A star marks what is adsorbed. Each fragment is alone in its cell on a clean face, where a film that grows is crowded and rough. Energies are electronic, with no zero-point energy unless they say so. The slab is Rh80, with its lowest 48 atoms held, in a cell of 1.16 nm² by 25 Å, with a dipole correction. Its k-mesh is 2×2 shifted for structures and 3×3 for energies, which are extrapolated from a Gaussian smearing of 0.2 eV. Each energy had a search for lower electronic states. rev-vdW-DF2's also tested for a magnet, and the other methods have spin only where it found one. Wavenumbers are with the slab held still, so by the reduced mass the stretch of a bond to one of its atoms is too low, by up to about half where that atom is much the lighter. Reactants and products are each at their lowest found, and apart, from runs that aren't among those timed here. Atoms count as bonded within 1.22 times the sum of their covalent radii plus 0.1 Å, and hollows of different stacking aren't told apart.", "search": "The learned potential PET-MAD began 18 scans and 40 guesses with the bonds half made, and refined the lowest, which it also tried at 24 other places. Another learned potential climbed from 32 copies of the lowest tops. DFT tried 3 of the lowest paths, and a lower one may exist. Moves between sites and conformers are taken to be faster than the step. One calculator jumped between all these structures, which is the likely cause of any warning on its trajectory's energy.", "known_errors": ["Against 15 barriers of small molecules on Ru, Rh, Ir and NiAl, derived from measurements (three are those of functionals that match molecular beams, one of them RPBE), the mean absolute error was 0.41 eV (46% of the mean size) in rev-vdW-DF2, 0.50 (55%) in r²SCAN+rVV10, 0.35 (39%) in optB88-vdW and 0.16 (18%) in RPBE. On average rev-vdW-DF2 put the 7 from the gas 0.56 eV (77%) too low, the 5 splittings on the surface 0.29 eV (31%) too low and the 3 recombinations 0.28 eV (22%) too high. In rev-vdW-DF2, 29 differences between them of over 0.2 eV (0.87 on average) were 58% off, and 86% had the right sign. So rev-vdW-DF2 missed our pass mark (0.2 eV and 25%, with differences under 50% off and 85% right in sign). RPBE met it. Trends between faces are barely tested. No measured case had a halogen, a precursor or a large ligand, or was on Mo or a silicide.", "A random 162 steps were searched again on PET-MAD alone, about three times as hard and from another seed. In rev-vdW-DF2 its top was over 0.1 eV lower (about 14% of a typical barrier) in 24, and that much higher in 11. Only 10 of the lower ones were converged saddles that lead to the products, and those were at most 0.5 eV lower.", "As a test of the program alone, VASP made r²SCAN+rVV10 single points on the same structures for 1099 steps of smaller fragments without spin. Its barriers differed from our DFT code's by a mean 0.004 eV (0.6% of their mean size), and by at most 0.03."], "outcome": "The top is a saddle that was converged on DFT's forces, with a negative curvature along its mode. DFT relaxations from its two sides gave the structures before and after it. Those could stop at 0.05 eV/Å, so either may be a shelf and no true minimum.", "top_above_the_reactants_eV": {"rev-vdW-DF2": 0.89, "r²SCAN+rVV10": 1.01, "optB88-vdW": 0.86, "RPBE": 0.7, "range": "0.31 eV, 36% of their mean size (0.15 eV without RPBE)"}, "reaction_energy_eV": {"rev-vdW-DF2": -0.47, "r²SCAN+rVV10": -0.54, "optB88-vdW": -0.46, "RPBE": -0.46, "range": "0.08 eV, 17% of their mean size (0.08 eV without RPBE)", "signs": "agree"}, "rates": {"about": "By transition-state theory, at kT/h over the highest in free energy of the top and the two sides, with no tunnelling, diffusion or count of equivalent paths. Where two fragments meet, a constant is per site, and is to be multiplied by both coverages. The adsorbate's atoms vibrate harmonically on a rigid slab, with imaginary modes and those under 50 cm⁻¹ raised to that, which understates the entropy of what is loosely bound.", "°C": [200, 300, 400], "forward": {"rev-vdW-DF2_zero_point_change_to_the_top_eV": -0.11, "rev-vdW-DF2_prefactor_over_the_top_at_300_°C_per_s": "5.7e+12", "log10_rate_constant_per_s": {"rev-vdW-DF2": [4.4, 5.9, 6.9], "r²SCAN+rVV10": [3.1, 4.8, 6.0], "optB88-vdW": [4.7, 6.1, 7.1], "RPBE": [6.5, 7.6, 8.4], "range": [3.4, 2.8, 2.4], "range_without_RPBE": [1.6, 1.3, 1.1]}}, "backward": {"rev-vdW-DF2_zero_point_change_to_the_top_eV": -0.13, "rev-vdW-DF2_prefactor_over_the_top_at_300_°C_per_s": "1.1e+13", "log10_rate_constant_per_s": {"rev-vdW-DF2": [0.0, 2.3, 3.9], "r²SCAN+rVV10": [-2.1, 0.6, 2.4], "optB88-vdW": [0.4, 2.6, 4.2], "RPBE": [2.1, 4.0, 5.4], "range": [4.2, 3.4, 3.0], "range_without_RPBE": [2.5, 2.0, 1.8]}}}, "in_rev-vdW-DF2": {"apart": {"CH3C(O)CHC(CH2)O*": "C to 1 Rh (×3); O to 2 Rh (×2)", "O*": "O to 4 Rh", "CH2C(O)CHC(CH2)O*": "C to 1 Rh (×3); O to 2 Rh (×2)", "OH*": "O to 2 Rh"}, "along_the_path": {"before": {"eV_against_the_top_on_the_structures_mesh": -0.72, "parting_C9–H10_Å": 1.1, "forming_H10–O14_Å": 2.7, "bonded": "C to 1 Rh (×3); O to 2 Rh; O to 1 Rh; O to 4 Rh"}, "top": {"eV_against_the_top_on_the_structures_mesh": 0.0, "parting_C9–H10_Å": 1.39, "forming_H10–O14_Å": 1.21, "bonded": "C to 1 Rh (×2); C to 2 Rh; O to 2 Rh (×2); O to 1 Rh"}, "after": {"eV_against_the_top_on_the_structures_mesh": -0.15, "parting_C9–H10_Å": 1.95, "forming_H10–O14_Å": 1.01, "bonded": "C to 1 Rh (×2); C to 2 Rh; O to 2 Rh (×2); O to 1 Rh"}}, "at_the_top": {"bonds_to_the_slab_Å": {"C1–Rh(s)": [2.11], "C4–Rh(s)": [2.44, 2.51], "O5–Rh(s)": [2.16, 2.19], "C6–Rh(s)": [2.11], "O13–Rh(s)": [2.08], "O14–Rh(s)": [1.99, 2.0]}, "own_bonds_Å": {"C1–C4": 1.44, "C4–O5": 1.36, "C4–C6": 1.46, "C6–C8": 1.48, "C8–C9": 1.41, "C9–H10": 1.39, "C8–O13": 1.31, "H10–O14": 1.21}, "bader_charge_e": -1.38, "bader_charges_e": {"C1": -0.1, "C4": 0.52, "O5": -1.0, "C6": -0.11, "C8": 0.71, "C9": -0.15, "O13": -1.07, "O14": -0.87}, "work_function_eV": {"clean": 5.37, "with_it": 4.9}, "d_band_centre_of_the_bonded_atoms_when_clean_eV": -1.69, "largest_move_of_a_slab_atom_Å": 0.11, "wavenumbers_cm-1": "1135i 70 127 150 171 212 266 306 321 357 368 406 410 461 524 557 582 609 630 669 707 806 861 908 932 945 976 989 1147 1174 1244 1249 1284 1303 1381 1405 1471 3005 3017 3024 3094 3116", "structure_Å": "C1 0.00 0.00 2.13; H2 0.66 -0.82 2.45; H3 -0.98 0.03 2.62; C4 0.64 1.26 1.89; O5 1.98 1.29 1.65; C6 0.02 2.57 2.10; H7 0.73 3.31 2.47; C8 -1.37 2.81 2.56; C9 -1.59 3.91 3.40; H10 -1.56 4.86 2.39; H11 -0.77 4.24 4.05; H12 -2.60 4.03 3.80; O13 -2.39 2.15 2.07; O14 -1.54 5.64 1.46; Rh(s) -0.22 -0.07 0.04; Rh(s) -0.16 2.70 0.00; Rh(s) 2.53 2.70 0.07; Rh(s) 2.53 -0.08 0.06; Rh(s) -2.86 2.64 0.10; Rh(s) -2.94 5.38 0.07; Rh(s) -0.13 5.38 0.07"}}, "run_times": ["a search for a fragment's poses with the learned potential PET-MAD (93 atoms): 854 s on 16 vCPUs (AMD EPYC).", "a search for a step's saddles with the learned potential PET-MAD (94 atoms): 2,062 s on 16 vCPUs (AMD EPYC).", "rev-vdW-DF2 search for a saddle and its ends in our DFT code, with the learned potential PET-MAD choosing the steps (94 atoms): 6,231 s on 16 vCPUs (Intel Xeon).", "rev-vdW-DF2 relaxation of a slab in our DFT code (80 atoms): 67 s on 16 vCPUs (Intel Xeon).", "rev-vdW-DF2 single point on a slab in our DFT code, with a search for lower electronic states, 3 runs (80 to 94 atoms): 36 to 536 s each on 16 vCPUs (AMD EPYC).", "r²SCAN+rVV10 single point on a slab in our DFT code, with a search for lower electronic states, 2 runs (80 to 94 atoms): 157 to 205 s each on 16 vCPUs (AMD EPYC).", "optB88-vdW single point on a slab in our DFT code, with a search for lower electronic states, 2 runs (80 to 94 atoms): 129 to 189 s each on 16 vCPUs (Intel Xeon).", "RPBE single point on a slab in our DFT code, with a search for lower electronic states, 2 runs (80 to 94 atoms): 102 to 153 s each on 16 vCPUs (Intel Xeon).", "searches for saddles and their ends with a learned potential, and not DFT (94 atoms): 28 s on one shared H100.", "rev-vdW-DF2 force constants of an adsorbate by finite differences in our DFT code, 3 runs (94 atoms): 635 to 811 s each on 16 vCPUs (AMD EPYC)."]}